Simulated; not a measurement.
{"formula": "CrAs", "space_group": "P6_3/mmc", "property": "phonon-limited electrical resistivity", "method": {"name": "Harmonic phonons and their coupling to each spin's electrons by linear response in PBEsol, without spin–orbit coupling, and then the Boltzmann equation with the spins held in the ground state's order, whose result our own script scales to the converged plasma energies", "program": "dft", "known_error": "It leaves out magnons and disorder of the spins, and in our tests it gave 0.24 to 0.79 times the measured resistivities of seven magnets that are ordered at 300 K, and Fe's current a polarisation of 21%, against 77% measured in a film (arXiv:2412.20531)."}, "notes": ["The mesh of phonons stands for a supercell 11 Å wide.", "The resistivity that is given without an axis is the inverse of the conductivity's mean over directions, any mean free path is a mean too, and each plasma energy a root mean square.", "Magnons and disorder of the spins are left out. They add to the resistivity and mix the two spins' currents, the more so the nearer the ordering temperature is, which isn't calculated here.", "A magnet's phonons are interpolated plainly, with no correction from the mesh for the Fermi surface, which can put λ a fifth or more off.", "These numbers are for spins that are held in order, which can itself make directions differ. If the real crystal orders only below 300 K, or not at all, then at 300 K its current isn't polarised, and any disordered moments may scatter more than the phonons do.", "It's in PBEsol since we don't run r²SCAN's linear response on magnets.", "The remaining notes are on the crystal's structure and ground state.", "r²SCAN can give a metal moments that are too large, or that the real one lacks, and can choose the wrong order.", "r²SCAN's large moments on Cr made several metals' volumes over 5% too large in our tests."], "caution": "Some of these results are doubtful; see the notes after them.", "structure": {"cell": {"a": 3.757, "c": 5.467}, "sites": [["Cr", "2a", 0, 0, 0], ["As", "2c", "1/3", "2/3", 0.25]], "relaxed_in": "r²SCAN", "starting_structure": "a calculated one from the Materials Project"}, "values": {"resistivity_300K_microohm_cm": 55, "resistivity_by_axis_300K_microohm_cm": {"a": 57, "c": 51}, "current_weighted_mean_free_path_300K_nm": 7.1, "size_of_the_currents_spin_polarisation_percent": 0, "carriers_by_spin": {"each": {"plasma_energy_eV": 1.8, "states_at_fermi_level_per_eV_per_atom": 0.19, "electron_phonon_coupling_lambda": 0.29, "transport_electron_phonon_coupling": 0.35}}}, "ground_state": {"method": "r²SCAN", "program": "dft", "energy_above_hull_meV_per_atom": 0, "magnetic_order": "antiferromagnetic"}, "notes_on_the_results": {"notes": ["The values aren't for the structure given, but for the one to which it relaxes again in PBEsol, where its volume is 7.8% smaller and its cell's proportions change by 5%. The moments within its atoms' spheres are 24% below the ground state's.", "The two spins conduct alike along every direction, so the current isn't polarised.", "Any mean free path isn't scaled to the converged plasma energies, and its convergence wasn't checked. With an eighth of the points on the mesh for the Fermi surface, the resistivity differs by up to 8%. For any spin that carries much of the current, the full mesh's density of states is within 3% of the converged one. The phonons' own mesh wasn't refined. The phonons were calculated directly at none of the wavevectors that would double the primitive cell, so an instability there could be missed."]}, "run_times": {"this_property": ["PBEsol single point (4 atoms, 180 k-points, spin-polarised): 6 s on 4 vCPUs (AMD EPYC).", "PBEsol relaxation, 2 runs (4 atoms, spin-polarised): 14 s (700 k-points, 6 steps) and 15 s (800 k-points, 4 steps) on 4 vCPUs (AMD EPYC).", "PBEsol relaxation (4 atoms, 4,212 k-points, spin-polarised, 5 steps): 20 s on 16 vCPUs (AMD EPYC).", "PBEsol DFPT electron–phonon coupling with its ground state and Boltzmann resistivity (4 atoms, 9×9×9 k-mesh, 3×3×3 q-mesh, 22×22×22 fine k- and q-mesh, spin-polarised): 7.5 min on 60 vCPUs (AMD EPYC).", "Together these used 7.7 vCPU-hours."]}}